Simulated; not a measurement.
{"formula": "MgAl5", "space_group": "Amm2", "property": "electric field gradients and quadrupole couplings", "method": {"name": "r²SCAN", "program": "dft", "known_error": "In our tests on 74 crystals, 83 quadrupole couplings of various elements lay typically 10% from the measured ones, and within 25% four times in five, though small ones can be far off."}, "notes": ["The gradients are for atoms at rest. Vzz is the tensor's principal value of largest size. A coupling is the size of eQVzz/h, for the isotope's tabulated quadrupole moment Q (Stone, IAEA, INDC(NDS)-0833, 2021). A site's number counts its element's sites in the structure's order."], "caution": "Some of these results are doubtful; see the notes after them.", "values": {"sites": {"Mg": {"Vzz_1e21_V_per_m2": 0.05, "asymmetry": 0.14, "isotope": "25Mg", "quadrupole_coupling_size_MHz": 0.227, "highest_NQR_line_MHz": 0.068}, "Al1": {"Vzz_1e21_V_per_m2": -0.6, "asymmetry": 0.19, "Vzz_axis": "along c", "isotope": "27Al", "quadrupole_coupling_size_MHz": 2.14, "highest_NQR_line_MHz": 0.637}, "Al2": {"Vzz_1e21_V_per_m2": 0.33, "asymmetry": 0.09, "Vzz_axis": "along a", "isotope": "27Al", "quadrupole_coupling_size_MHz": 1.18, "highest_NQR_line_MHz": 0.354}, "Al3": {"Vzz_1e21_V_per_m2": 0.18, "asymmetry": 0.8, "Vzz_axis": "along b (towards a neighbouring Al)", "isotope": "27Al", "quadrupole_coupling_size_MHz": 0.654, "highest_NQR_line_MHz": 0.179}, "Al4": {"Vzz_1e21_V_per_m2": -0.34, "asymmetry": 0.96, "Vzz_axis": "along a", "isotope": "27Al", "quadrupole_coupling_size_MHz": 1.22, "highest_NQR_line_MHz": 0.325}, "Al5": {"Vzz_1e21_V_per_m2": 0.27, "asymmetry": 0.95, "Vzz_axis": "along a", "isotope": "27Al", "quadrupole_coupling_size_MHz": 0.963, "highest_NQR_line_MHz": 0.257}}}, "structure": {"cell": {"a": 4.737, "b": 2.863, "c": 14.944}, "sites": [["Mg", "2a", 0, 0, 0], ["Al", "2a", 0, 0, 0.3299], ["Al", "2a", 0, 0, 0.6706], ["Al", "2b", 0.5, 0, 0.1135], ["Al", "2b", 0.5, 0, 0.4396], ["Al", "2b", 0.5, 0, 0.7776]], "relaxed_in": "r²SCAN", "starting_structure": "a calculated one from the Alexandria database"}, "ground_state": {"method": "r²SCAN", "program": "dft", "energy_above_hull_meV_per_atom": 57, "magnetic_order": "none"}, "notes_on_the_results": {"notes": ["At Al2, a coarser mesh of k-points changes the gradient by 11%.", "At Al3, a coarser mesh of k-points changes the gradient by 16%.", "At Al4, a coarser mesh of k-points changes the gradient by 7%.", "At Al5, a coarser mesh of k-points changes the gradient by 7%.", "By Löwdin's projections, Al1's p orbital along the axis of Vzz holds 0.83 electrons, and the two across it 0.69 each on average; Al2's p orbital along the axis of Vzz holds 0.68 electrons, and the two across it 0.77 each on average; Al4's p orbital along the axis of Vzz holds 0.92 electrons, and the two across it 0.74 each on average. These counts move charge from anions to cations, so they compare only between sites with like neighbours, and to about 0.03 electron. In our tests an imbalance of under 0.2 electron followed the gradient poorly.", "At Mg, a coarser mesh of k-points may change the gradient by up to a quarter, or by 0.04 × 10²¹ V/m² where it is small.", "Where the asymmetry is near 1, Vzz's sign and axis say little.", "The remaining notes are on the crystal's structure and ground state.", "Only estimates put some other structures of this formula higher, so one may still be lower. They rest on stored DFT results in the DFT code's r²SCAN+rVV10, shifted by a fit to the scale of the DFT code's r²SCAN. Only the shift depends on structures that a learned potential relaxed."]}, "run_times": {"this_property": ["r²SCAN single point with electric field gradients (6 atoms, 3,840 k-points): 10 s on 16 vCPUs (AMD EPYC).", "r²SCAN single point with electric field gradients (6 atoms, 1,800 k-points): 19 s on 4 vCPUs (Intel Xeon).", "r²SCAN single point (6 atoms, 972 k-points): 16 s on 4 vCPUs (AMD EPYC).", "Together these used 5.0 vCPU-minutes."]}}